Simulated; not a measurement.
{"formula": "KPbB5O9", "space_group": "P2_1/c", "property": "relaxed structure and formation energy", "method": {"name": "r²SCAN", "program": "dft", "known_error": "On oxides and halides in our tests, it missed measured formation enthalpies by 0.07 eV per atom and volumes by 1% on average. Its competing phases and elements may have used any of our builds. Put on one zero, their energies agreed within 0.13 meV per atom in nine of ten, but about one magnetic run in fifty ended in another state."}, "notes": ["A learned potential took the relaxation's first steps, and DFT finished it. No distortion of lower symmetry was looked for, except any that an order of spins or orbitals brings, so the crystal may be unstable against one.", "The values with spin–orbit coupling rest on a further run, with no atom moved. All the others leave it out. In our tests on four compounds of Pb, formation energies lay 0.12 eV per atom below measured enthalpies on average without the coupling, and 0.03 below with it.", "The hull is built from a list of measured and predicted phases of these elements, in the same method. Most of those were relaxed by a learned potential and then loosely by DFT, which in a few left the potential's cell as it was.", "Without spin–orbit coupling, which lowers free atoms of Tl, Pb, Bi and Po, the cohesive energy is too high.", "A label such as B1 counts that element's sites, in the structure's order.", "The formation energy is relative to bcc K, fcc Pb, α-rhombohedral B and O₂ molecules.", "Our list of phases has no other structure of this formula, so none was compared.", "The gap in r²SCAN is typically 20 to 30% too narrow, by our tests.", "With spin–orbit coupling a gap in r²SCAN is usually too narrow, so it needn't be nearer the real one than the gap without."], "caution": "Some of these results are doubtful; see the notes after them.", "values": {"formation_energy_eV_per_atom": -2.453, "energy_above_hull_meV_per_atom": 0, "cohesive_energy_eV_per_atom": 6.21, "band_gap_eV": 5.07, "gap_is_direct": false, "least_direct_gap_eV": 5.13, "density_g_per_cm3": 3.8, "volume_Å3_per_atom": 12.14, "magnetic_order": "none", "formation_energy_with_spin_orbit_eV_per_atom": -2.432, "band_gap_with_spin_orbit_eV": 4.52, "least_direct_gap_with_spin_orbit_eV": 4.52, "dimensions_of_bonding": 3, "is_polar": false, "nearest_neighbours_Å": {"B–O": 1.34, "Pb–O": 2.27, "K–O": 2.63}, "neighbours": {"K": "8 O at 2.63 to 3.13 Å [1 more O at 3.38 Å]", "Pb": "6 O at 2.27 to 2.76 Å [1 more O at 3.14 Å]", "B1 and B3": "4 O at 1.45 to 1.52 Å", "B2, B4 and B5": "3 O at 1.34 to 1.40 Å", "O1": "2 B at 1.38 and 1.50 Å (120° apart), 1 Pb at 2.70 Å and 1 K at 2.77 Å", "O2, O6 and O7": "2 B at 1.36 to 1.46 Å (122 to 137° apart) and 1 K at 2.63 to 2.80 Å", "O3": "2 B at 1.35 and 1.47 Å (134° apart) and 2 K at 2.77 and 2.79 Å", "O4": "2 B at 1.45 and 1.46 Å (121° apart), 1 Pb at 2.51 Å and 1 K at 3.13 Å", "O5": "2 B at 1.37 and 1.47 Å (122° apart) and 1 Pb at 2.70 Å", "O8": "1 B at 1.34 Å, 1 Pb at 2.27 Å (B–O–Pb 135°) and 1 K at 2.83 Å", "O9": "2 B at 1.37 and 1.52 Å (122° apart) and 2 Pb at 2.64 and 2.76 Å"}, "shortest_distances_of_other_pairs_Å": {"K–B": 3.1, "K–K": 3.66}, "lowest_mixture_of_other_formulas": [{"formula": "PbB4O7", "space_group": "Pmn2_1", "share_of_atoms": 0.5, "formation_energy_eV_per_atom": -2.424, "structure_is_from": "the Materials Project"}, {"formula": "K2B4O7", "space_group": "P-1", "share_of_atoms": 0.406, "formation_energy_eV_per_atom": -2.569, "structure_is_from": "the Materials Project"}, {"formula": "Pb2B2O5", "space_group": "P1", "share_of_atoms": 0.094, "formation_energy_eV_per_atom": -2.056, "structure_is_from": "the Materials Project"}], "energy_above_that_mixture_meV_per_atom": -5}, "structure": {"cell": {"a": 6.736, "b": 8.43, "c": 13.728, "beta": 94.61}, "sites": [["K", "4e", 0.0149, 0.1489, 0.0972], ["Pb", "4e", 0.4081, 0.0189, 0.7313], ["B", "4e", 0.0257, 0.7087, 0.6839], ["B", "4e", 0.115, 0.0175, 0.311], ["B", "4e", 0.3189, 0.23, 0.3949], ["B", "4e", 0.3213, 0.6833, 0.5739], ["B", "4e", 0.4606, 0.1731, 0.0589], ["O", "4e", 0.0455, 0.6176, 0.2062], ["O", "4e", 0.1188, 0.6298, 0.7708], ["O", "4e", 0.1309, 0.6692, 0.5969], ["O", "4e", 0.1824, 0.1659, 0.8368], ["O", "4e", 0.2791, 0.0633, 0.3691], ["O", "4e", 0.3151, 0.2466, -0.0006], ["O", "4e", 0.356, 0.6432, 0.4791], ["O", "4e", 0.4295, 0.1334, 0.1513], ["O", "4e", 0.4748, 0.736, 0.6374]], "relaxed_in": "r²SCAN", "before_relaxation": {"source": "a calculated one from the Materials Cloud three-dimensional crystals database, as copied in the data set Massive Atomic Diversity", "space_group": "P2_1/c", "cell": {"a": 6.723, "b": 8.372, "c": 13.715, "beta": 94.37}, "sites": [["K", "4e", 0.0128, 0.1475, 0.0979], ["Pb", "4e", 0.41, 0.0222, 0.7312], ["B", "4e", 0.0264, 0.7119, 0.6829], ["B", "4e", 0.1154, 0.0131, 0.3117], ["B", "4e", 0.3188, 0.2273, 0.3955], ["B", "4e", 0.322, 0.6839, 0.5727], ["B", "4e", 0.4576, 0.1746, 0.0599], ["O", "4e", 0.0472, 0.6129, 0.2041], ["O", "4e", 0.1208, 0.6346, 0.7703], ["O", "4e", 0.1304, 0.6695, 0.5956], ["O", "4e", 0.1824, 0.1685, 0.8366], ["O", "4e", 0.2803, 0.0589, 0.3699], ["O", "4e", 0.3121, 0.2489, 0.0001], ["O", "4e", 0.3577, 0.6434, 0.4777], ["O", "4e", 0.4247, 0.1361, 0.1529], ["O", "4e", 0.4748, 0.7383, 0.6366]]}}, "notes_on_the_results": {"notes": ["Through its 6 O, Pb shares edges with 2 B, and corners with 2 Pb (Pb–O–Pb 109°) and 7 B. Through its 3 to 4 O, each B shares edges with 0 to 2 Pb, and corners with 0 to 2 Pb and 2 to 4 B (B–O–B 120 to 137°). That count leaves out K.", "The relaxed crystal is itself among the listed phases, one built by analogy with a form of KSrB₅O₉.", "No moments survive from a start with parallel spins.", "The band gap is indirect, from a point near k = (0.41, 0, −0.47) to Γ. The least direct gap lies at a point near k = (0.25, 0, −0.25). Here k is in the reciprocal axes of the conventional cell.", "Its band edges weren't searched for again with spin–orbit coupling, so its gap with that may be too wide."]}, "run_times": {"relaxation_and_ground_state": ["The learned potential PET-MAD, first guess at the structure, which DFT may not use (64 atoms): 26 s on 4 vCPUs (Intel Xeon).", "r²SCAN single point, 2 runs (64 atoms): 16 s (12 k-points) and 66 s (18 k-points, spin-polarised) on 4 vCPUs.", "r²SCAN single point (64 atoms, 48 k-points): 4 s on one H100 GPU.", "r²SCAN relaxation (64 atoms, 18 k-points, 7 steps): 15 s on 16 vCPUs (AMD EPYC).", "r²SCAN single point with band energies (64 atoms, 18 k-points, bands at 62 k-points): 36 s on 16 vCPUs (AMD EPYC).", "r²SCAN single point with band energies, 2 runs (64 atoms, 18 k-points): 34 s (bands at 10 k-points) and 83 s (bands at 37 k-points) on 4 vCPUs.", "r²SCAN+SOC single point with band energies (64 atoms, 12 k-points, bands at 15 k-points): 91 s on 16 vCPUs (Intel Xeon).", "Together these used 53 vCPU-minutes and 4 s of an H100."]}}